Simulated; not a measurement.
{"material": "amorphous Hf₀.₉Sc₀.₁O₁.₉₅ on 4H-SiC", "family": "amorphous insulators on GaN and silicon carbide", "design": {"channel": "4H-SiC", "host": "Hf", "guest": "Sc", "share": 0.1, "nitrogen": 0}, "what": "one cell of amorphous Hf₀.₉Sc₀.₁O₁.₉₅", "formula": "Hf32Sc4O70", "method": "Quenched from the melt with the learned potential PET-MAD, which also gave the vibrations, and relaxed with its cell in r²SCAN (our DFT code). The gap with vibrations is from one snapshot, so its difference from the gap at rest is noisy. A gap is at Γ. It passes over one filled level for every 20 anions, and up to as many empty ones that are spread over fewer than ten atoms. The optical permittivity is from r²SCAN in VASP.", "check_against_measurements": {"summary": "Barriers for holes were compared with 18 photoemission values from three groups, mostly of simple oxides on GaN. A change of insulator within one group's values was 0.63 eV off, against 1.03 eV for predicting no change, but among the metal oxides alone it was hardly better than predicting no change. Barriers for electrons failed the same check (1.6 eV off, no better than no change), and oxynitrides, the interface's own dipole and the other properties are unchecked.", "properties": {"barrier for holes": {"bar": "missed, with an error in a change of 0.63 eV, where 0.5 was allowed and predicting no change gives 1.03", "least_change_taken_as_resolved": "0.65 eV"}}, "failed": {"barrier for electrons": "an error in a change of 1.63 eV, against a bar of 0.50 and 1.60 for predicting no change"}}, "known_limit": "Against 12 measured cases on GaN and SiC, ten of this method's conduction edges were within about 0.8 eV, as often high as low. MgO's was about 3 eV too low, and that of an oxide of Al and Ti 1.5 eV too high. So a change in the barrier for electrons between insulators was no better than predicting none.", "caveats": ["By our own rule, a cell is partly crystallised if its cations' strongest Bragg peak is over half a perfect crystal's. Glassy ones have 0.15 to 0.4 of it, and some lie between.", "The hybrid's gaps of these glasses can miss those of real films by about 2 eV either way. Silica's is 9.9 eV against a measured 8.9 (Afanas'ev and Stesmans, 2000), and MgO's barriers on GaN are 2.3 eV for holes and 0.1 for electrons, against a measured 1.2 and 2.8 (Supardan and colleagues, 2019)."], "quench_ps": 14.1, "partly_crystallised": false, "density_g_cm3": 8.443, "optical_permittivity_zz": 4.125, "gap_ev": {"r2scan": 4.645, "hse06": 5.822, "dielectric_dependent_pbe0": 6.51, "dielectric_dependent_pbe0_with_vibrations": 5.916}, "cations": {"Hf": {"anions_around": 6.312, "median_bond_angstrom": 2.1}, "Sc": {"anions_around": 6.25, "median_bond_angstrom": 2.093}}, "largest_force_left_ev_angstrom": 0.312, "structure_from_learned_potential": {"lattice_angstrom": [[11.129, 0.0, 0.0], [0.0, 11.129, 0.0], [0.0, 0.0, 11.129]], "sites_fractional": [["Hf", 0.4414, 0.2151, 0.5669], ["Hf", 0.085, 0.6274, 0.5689], ["Hf", 0.1095, 0.3851, 0.2587], ["O", 0.3077, 0.8713, 0.4117], ["O", 0.5632, 0.9524, 0.8584], ["Sc", 0.1528, 0.1284, 0.0881], ["O", 0.4599, 0.0119, 0.578], ["Hf", 0.9535, 0.3689, 0.7551], ["O", 0.6147, 0.7259, 0.7181], ["O", 0.574, 0.8122, 0.45], ["O", 0.7301, 0.5153, 0.8299], ["O", 0.8972, 0.8537, 0.1531], ["O", 0.5058, 0.538, 0.0696], ["Sc", 0.8558, 0.5734, 0.9743], ["O", 0.0259, 0.008, 0.9977], ["O", 0.8484, 0.7906, 0.6116], ["O", 0.1344, 0.7859, 0.2374], ["O", 0.1349, 0.7986, 0.6102], ["O", 0.1545, 0.0559, 0.6815], ["Hf", 0.4287, 0.7494, 0.3627], ["O", 0.0866, 0.3025, 0.0963], ["Hf", 0.8196, 0.4575, 0.2887], ["O", 0.3634, 0.8432, 0.702], ["O", 0.2684, 0.3314, 0.3158], ["O", 0.9698, 0.2448, 0.8946], ["Sc", 0.8861, 0.2749, 0.0509], ["Hf", 0.976, 0.7068, 0.2392], ["Hf", 0.4303, 0.1221, 0.1998], ["O", 0.9913, 0.5249, 0.2801], ["Hf", 0.9874, 0.9096, 0.5961], ["Hf", 0.282, 0.7182, 0.822], ["O", 0.9827, 0.92, 0.7745], ["O", 0.4107, 0.584, 0.7619], ["O", 0.984, 0.6641, 0.0597], ["O", 0.5607, 0.2492, 0.1823], ["O", 0.6407, 0.4366, 0.2693], ["Hf", 0.6066, 0.3949, 0.0863], ["O", 0.2639, 0.3646, 0.8955], ["O", 0.7856, 0.3208, 0.6967], ["Hf", 0.7721, 0.7414, 0.4458], ["Hf", 0.7944, 0.6522, 0.7173], ["O", 0.2025, 0.507, 0.1556], ["O", 0.7372, 0.1169, 0.3223], ["O", 0.9744, 0.1963, 0.6736], ["Hf", 0.6254, 0.2761, 0.3615], ["Hf", 0.7614, 0.9707, 0.1871], ["O", 0.8212, 0.068, 0.8187], ["Hf", 0.7786, 0.139, 0.6541], ["O", 0.3176, 0.2234, 0.0976], ["O", 0.4904, 0.3589, 0.4476], ["Hf", 0.0407, 0.0869, 0.83], ["O", 0.173, 0.5358, 0.448], ["O", 0.685, 0.9712, 0.6085], ["O", 0.4393, 0.7813, 0.1824], ["O", 0.1252, 0.3615, 0.6999], ["Hf", 0.5455, 0.8935, 0.6986], ["Hf", 0.6172, 0.0045, 0.4372], ["O", 0.4882, 0.133, 0.3757], ["O", 0.887, 0.0599, 0.5185], ["O", 0.1092, 0.9812, 0.4735], ["O", 0.6206, 0.1709, 0.7726], ["O", 0.4028, 0.7701, 0.9586], ["O", 0.7914, 0.4527, 0.0983], ["Hf", 0.3383, 0.4615, 0.4093], ["O", 0.1958, 0.5856, 0.7071], ["Hf", 0.2739, 0.9551, 0.5783], ["Hf", 0.9165, 0.1707, 0.3683], ["O", 0.9793, 0.4697, 0.9083], ["O", 0.4222, 0.619, 0.5033], ["O", 0.4729, 0.0713, 0.0206], ["O", 0.7599, 0.8993, 0.361], ["O", 0.5051, 0.3355, 0.9355], ["Hf", 0.6874, 0.0855, 0.9278], ["O", 0.8551, 0.727, 0.8707], ["Hf", 0.5081, 0.8922, 0.0425], ["Hf", 0.3646, 0.2119, 0.9208], ["O", 0.2049, 0.1209, 0.9139], ["Hf", 0.1566, 0.9434, 0.3067], ["O", 0.7187, 0.2827, 0.9632], ["Hf", 0.3601, 0.6258, 0.1004], ["O", 0.8008, 0.1109, 0.0799], ["O", 0.055, 0.2727, 0.4318], ["O", 0.1417, 0.7945, 0.8996], ["Hf", 0.9844, 0.8329, 0.9584], ["O", 0.7942, 0.6444, 0.2969], ["O", 0.0289, 0.0732, 0.2582], ["Hf", 0.3048, 0.4311, 0.7348], ["O", 0.7947, 0.3299, 0.4179], ["O", 0.3699, 0.2264, 0.7361], ["O", 0.687, 0.9109, 0.0317], ["O", 0.2713, 0.023, 0.1972], ["O", 0.9415, 0.5487, 0.6591], ["O", 0.3809, 0.5898, 0.285], ["O", 0.9667, 0.7397, 0.4319], ["Hf", 0.6366, 0.3497, 0.8033], ["O", 0.2589, 0.5913, 0.9521], ["O", 0.563, 0.9772, 0.2188], ["Hf", 0.5353, 0.5828, 0.631], ["O", 0.2987, 0.3555, 0.5646], ["O", 0.2872, 0.1321, 0.5095], ["O", 0.9166, 0.303, 0.2337], ["Sc", 0.1461, 0.4591, 0.9929], ["O", 0.7064, 0.599, 0.5511], ["O", 0.5182, 0.405, 0.6756], ["Hf", 0.1452, 0.2239, 0.5799], ["O", 0.6347, 0.1805, 0.5313]]}, "structure_after_r2scan": {"lattice_angstrom": [[10.907, -0.253, -0.08], [-0.253, 11.562, 0.78], [-0.08, 0.78, 10.993]], "sites_fractional": [["Hf", 0.4559, 0.2006, 0.6059], ["Hf", 0.0913, 0.6587, 0.5975], ["Hf", 0.1126, 0.368, 0.2492], ["O", 0.2681, 0.8889, 0.4265], ["O", 0.5907, 0.9582, 0.8666], ["Sc", 0.1422, 0.1309, 0.0765], ["O", 0.4348, 0.0307, 0.6531], ["Hf", 0.9614, 0.3903, 0.7498], ["O", 0.6181, 0.7311, 0.7132], ["O", 0.4834, 0.7897, 0.4722], ["O", 0.7283, 0.5301, 0.8431], ["O", 0.9436, 0.8437, 0.262], ["O", 0.5374, 0.5269, 0.1096], ["Sc", 0.8645, 0.5751, 0.9777], ["O", 0.0185, 0.9906, 0.0015], ["O", 0.8738, 0.7919, 0.5773], ["O", 0.1749, 0.7619, 0.2586], ["O", 0.1236, 0.8239, 0.6303], ["O", 0.13, 0.0593, 0.67], ["Hf", 0.3382, 0.721, 0.3645], ["O", 0.0966, 0.3021, 0.0864], ["Hf", 0.836, 0.4255, 0.3018], ["O", 0.3588, 0.8385, 0.7024], ["O", 0.2884, 0.3454, 0.2683], ["O", 0.9782, 0.2486, 0.8923], ["Sc", 0.8949, 0.2899, 0.0432], ["Hf", 0.0315, 0.6433, 0.2436], ["Hf", 0.419, 0.1036, 0.1992], ["O", 0.0167, 0.476, 0.3456], ["Hf", 0.9761, 0.931, 0.612], ["Hf", 0.296, 0.7096, 0.8338], ["O", 0.9513, 0.9395, 0.788], ["O", 0.3984, 0.6103, 0.7248], ["O", 0.9491, 0.6989, 0.0767], ["O", 0.5592, 0.2279, 0.185], ["O", 0.6572, 0.3864, 0.2834], ["Hf", 0.6159, 0.3807, 0.0903], ["O", 0.268, 0.3818, 0.8721], ["O", 0.7844, 0.3509, 0.6978], ["Hf", 0.827, 0.7235, 0.4085], ["Hf", 0.7895, 0.6635, 0.7097], ["O", 0.0915, 0.5211, 0.1325], ["O", 0.757, 0.08, 0.3221], ["O", 0.9869, 0.2304, 0.6681], ["Hf", 0.633, 0.2198, 0.3703], ["Hf", 0.8242, 0.977, 0.1947], ["O", 0.8048, 0.1072, 0.8049], ["Hf", 0.7951, 0.1925, 0.6335], ["O", 0.3157, 0.2122, 0.0788], ["O", 0.4964, 0.3046, 0.4426], ["Hf", 0.0248, 0.0994, 0.8274], ["O", 0.2455, 0.6331, 0.5158], ["O", 0.6438, 0.9405, 0.5723], ["O", 0.4406, 0.7683, 0.194], ["O", 0.1198, 0.4063, 0.6572], ["Hf", 0.5427, 0.8924, 0.7173], ["Hf", 0.5868, 0.9318, 0.4041], ["O", 0.4947, 0.0866, 0.3803], ["O", 0.877, 0.071, 0.5498], ["O", 0.0574, 0.9964, 0.4481], ["O", 0.5598, 0.2111, 0.7884], ["O", 0.4361, 0.7677, 0.9563], ["O", 0.8008, 0.4437, 0.106], ["Hf", 0.3882, 0.4333, 0.3779], ["O", 0.1722, 0.5878, 0.7669], ["Hf", 0.2674, 0.9672, 0.5842], ["Hf", 0.9382, 0.1435, 0.3784], ["O", 0.97, 0.4607, 0.9148], ["O", 0.4669, 0.5848, 0.4269], ["O", 0.4811, 0.077, 0.0115], ["O", 0.7232, 0.8529, 0.3294], ["O", 0.5017, 0.3634, 0.9385], ["Hf", 0.6786, 0.1076, 0.9321], ["O", 0.8828, 0.721, 0.8486], ["Hf", 0.5192, 0.8972, 0.0536], ["Hf", 0.3673, 0.2306, 0.9058], ["O", 0.1961, 0.1339, 0.8984], ["Hf", 0.1193, 0.9204, 0.3051], ["O", 0.717, 0.2959, 0.9573], ["Hf", 0.404, 0.6294, 0.1065], ["O", 0.8103, 0.1231, 0.0671], ["O", 0.083, 0.2485, 0.4182], ["O", 0.1607, 0.7948, 0.9002], ["Hf", 0.9999, 0.8302, 0.9423], ["O", 0.8334, 0.605, 0.2918], ["O", 0.9993, 0.069, 0.2283], ["Hf", 0.2973, 0.4605, 0.698], ["O", 0.8146, 0.279, 0.4397], ["O", 0.3265, 0.2619, 0.7136], ["O", 0.7002, 0.927, 0.068], ["O", 0.2407, 0.0207, 0.1997], ["O", 0.9338, 0.562, 0.6686], ["O", 0.3087, 0.5769, 0.2632], ["O", 0.0077, 0.6843, 0.4304], ["Hf", 0.6277, 0.3828, 0.798], ["O", 0.2864, 0.5826, 0.9841], ["O", 0.5159, 0.9612, 0.2194], ["Hf", 0.5275, 0.6312, 0.5869], ["O", 0.2874, 0.3937, 0.5202], ["O", 0.2942, 0.1474, 0.5186], ["O", 0.9237, 0.2905, 0.2369], ["Sc", 0.1525, 0.4628, 0.97], ["O", 0.7101, 0.6276, 0.5374], ["O", 0.5123, 0.4489, 0.6617], ["Hf", 0.1641, 0.2456, 0.5836], ["O", 0.6334, 0.1683, 0.5602]]}, "run_times": ["r²SCAN and HSE06 on the channel's crystal in our DFT code (8 atoms): 8 s on 16 vCPUs (Intel Xeon).", "melt, quench and vibrations of the glass with PET-MAD, 6 runs (106 atoms): 2,211 to 2,326 s each on 4 vCPUs (AMD EPYC).", "r²SCAN relaxation of the glass in our DFT code, 6 runs (106 atoms): 157 to 809 s each on 16 vCPUs (AMD EPYC, Intel Xeon).", "levels of the glass in our DFT code, once with HSE06 and twice with dielectric-dependent PBE0, 6 runs (106 atoms): 526 to 819 s each on 16 vCPUs (AMD EPYC, Intel Xeon).", "melt and quench of the insulator on the channel with PET-MAD, 10 runs (286 atoms): 603 to 2,320 s each on 16 vCPUs (AMD EPYC, Intel Xeon).", "r²SCAN relaxation of the stack in our DFT code, 10 runs (382 atoms): 383 to 850 s each on 16 vCPUs (AMD EPYC, Intel Xeon)."]}